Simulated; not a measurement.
{"material": "amorphous Al₀.₆Sc₀.₄O₁.₂₉N₀.₁₄ on GaN", "family": "amorphous insulators on GaN and silicon carbide", "design": {"channel": "GaN", "host": "Al", "guest": "Sc", "share": 0.4, "nitrogen": 0.1}, "what": "one periodic stack of amorphous Al₀.₆Sc₀.₄O₁.₂₉N₀.₁₄ and GaN(0001), with two interfaces", "formula": "Al30Ga120Sc20H18N128O72", "method": "Quenched from the melt with the learned potential PET-MAD, and partly relaxed in r²SCAN with the channel's inner planes held. The barriers use this stack's line-up, HSE06 edges for the channel, and dielectric-dependent PBE0 edges for the vibrating glass. The channel is two mirrored halves, whose backs are capped with hydrogen and face each other across a gap.", "check_against_measurements": {"summary": "Barriers for holes were compared with 18 photoemission values from three groups, mostly of simple oxides on GaN. A change of insulator within one group's values was 0.63 eV off, against 1.03 eV for predicting no change, but among the metal oxides alone it was hardly better than predicting no change. Barriers for electrons failed the same check (1.6 eV off, no better than no change), and oxynitrides, the interface's own dipole and the other properties are unchecked.", "properties": {"barrier for holes": {"bar": "missed, with an error in a change of 0.63 eV, where 0.5 was allowed and predicting no change gives 1.03", "least_change_taken_as_resolved": "0.65 eV"}}, "failed": {"barrier for electrons": "an error in a change of 1.63 eV, against a bar of 0.50 and 1.60 for predicting no change"}}, "known_limit": "Against 12 measured cases on GaN and SiC, ten of this method's conduction edges were within about 0.8 eV, as often high as low. MgO's was about 3 eV too low, and that of an oxide of Al and Ti 1.5 eV too high. So a change in the barrier for electrons between insulators was no better than predicting none.", "caveats": ["By our own rule, a cell is partly crystallised if its cations' strongest Bragg peak is over half a perfect crystal's. Glassy ones have 0.15 to 0.4 of it, and some lie between.", "The hybrid's gaps of these glasses can miss those of real films by about 2 eV either way. Silica's is 9.9 eV against a measured 8.9 (Afanas'ev and Stesmans, 2000), and MgO's barriers on GaN are 2.3 eV for holes and 0.1 for electrons, against a measured 1.2 and 2.8 (Supardan and colleagues, 2019)."], "against_photoemission": "This very pair wasn't compared. In the check's Al₂O₃ on GaN, the insulator's conduction edge over the channel's valence edge is 0.13 eV above the median of 3 series of measurements (whose values span 0.8 eV), and the barrier for holes is within 0.1 eV of the median of 2 series of measurements (whose values span 0.8 eV). In the check's Al₀.₆₄Ti₀.₃₆O₁.₆₈ on GaN, the insulator's conduction edge over the channel's valence edge is 1.55 eV above one group's measured value, and the barrier for holes is 0.66 eV above one group's measured value. Nitrogen moves the valence edge, and this design may miss by another amount.", "quench_ps": 13.8, "partly_crystallised": false, "strongest_bragg_peak_of_the_cations": 0.315, "barriers_ev": {"electrons": 2.157, "holes": 0.61}, "r2scan_gap_at_one_k_point_ev": 1.401, "largest_force_left_ev_angstrom": 0.097, "structure_from_learned_potential": {"lattice_angstrom": [[9.567, 5.524, 0.0], [-9.567, 5.524, 0.0], [0.0, 0.0, 45.629]], "sites_fractional": [["Ga", 0.0023, 0.5021, 0.6147], ["Ga", 0.1632, 0.833, 0.6152], ["Ga", 0.997, 0.0002, 0.6129], ["Ga", 0.1692, 0.3383, 0.6128], ["Ga", 0.3399, 0.6704, 0.6119], ["Ga", 0.3371, 0.1662, 0.6135], ["Ga", 0.4984, 0.5004, 0.6139], ["Ga", 0.668, 0.8397, 0.6161], ["Ga", 0.503, 0.0033, 0.6139], ["Ga", 0.6692, 0.3364, 0.6152], ["Ga", 0.8308, 0.667, 0.6152], ["Ga", 0.8391, 0.173, 0.6171], ["N", 0.1698, 0.6693, 0.6009], ["N", 0.333, 0.9973, 0.6005], ["N", 0.1686, 0.1692, 0.6009], ["N", 0.3342, 0.5011, 0.5992], ["N", 0.5038, 0.839, 0.5997], ["N", 0.5026, 0.3346, 0.6005], ["N", 0.665, 0.6707, 0.6014], ["N", 0.8329, 0.0055, 0.6008], ["N", 0.6712, 0.1706, 0.6017], ["N", 0.8353, 0.5021, 0.6011], ["N", 0.9976, 0.8331, 0.6007], ["N", 0.0014, 0.3352, 0.6006], ["Ga", 0.1669, 0.6671, 0.558], ["Ga", 0.3331, 0.999, 0.5578], ["Ga", 0.167, 0.167, 0.5578], ["Ga", 0.3336, 0.4999, 0.557], ["Ga", 0.5013, 0.8345, 0.5575], ["Ga", 0.5007, 0.3335, 0.5578], ["Ga", 0.6666, 0.6678, 0.5584], ["Ga", 0.8325, 0.0009, 0.5581], ["Ga", 0.6679, 0.1674, 0.5584], ["Ga", 0.8336, 0.5002, 0.5582], ["Ga", 0.9997, 0.8329, 0.5579], ["Ga", 0.9994, 0.3331, 0.5579], ["N", 0.0, 0.5, 0.544], ["N", 0.1667, 0.8333, 0.544], ["N", 0.0, 0.0, 0.544], ["N", 0.1667, 0.3333, 0.544], ["N", 0.3333, 0.6667, 0.544], ["N", 0.3333, 0.1667, 0.544], ["N", 0.5, 0.5, 0.544], ["N", 0.6667, 0.8333, 0.544], ["N", 0.5, 0.0, 0.544], ["N", 0.6667, 0.3333, 0.544], ["N", 0.8333, 0.6667, 0.544], ["N", 0.8333, 0.1667, 0.544], ["Ga", 0.0, 0.5, 0.5011], ["Ga", 0.1667, 0.8333, 0.5011], ["Ga", 0.0, 0.0, 0.5011], ["Ga", 0.1667, 0.3333, 0.5011], ["Ga", 0.3333, 0.6667, 0.5011], ["Ga", 0.3333, 0.1667, 0.5011], ["Ga", 0.5, 0.5, 0.5011], ["Ga", 0.6667, 0.8333, 0.5011], ["Ga", 0.5, 0.0, 0.5011], ["Ga", 0.6667, 0.3333, 0.5011], ["Ga", 0.8333, 0.6667, 0.5011], ["Ga", 0.8333, 0.1667, 0.5011], ["N", 0.1667, 0.6667, 0.487], ["N", 0.3333, 1.0, 0.487], ["N", 0.1667, 0.1667, 0.487], ["N", 0.3333, 0.5, 0.487], ["N", 0.5, 0.8333, 0.487], ["N", 0.5, 0.3333, 0.487], ["N", 0.6667, 0.6667, 0.487], ["N", 0.8333, 1.0, 0.487], ["N", 0.6667, 0.1667, 0.487], ["N", 0.8333, 0.5, 0.487], ["N", 0.0, 0.8333, 0.487], ["N", 1.0, 0.3333, 0.487], ["Ga", 0.1667, 0.6667, 0.4441], ["Ga", 0.3333, 1.0, 0.4441], ["Ga", 0.1667, 0.1667, 0.4441], ["Ga", 0.3333, 0.5, 0.4441], ["Ga", 0.5, 0.8333, 0.4441], ["Ga", 0.5, 0.3333, 0.4441], ["Ga", 0.6667, 0.6667, 0.4441], ["Ga", 0.8333, 1.0, 0.4441], ["Ga", 0.6667, 0.1667, 0.4441], ["Ga", 0.8333, 0.5, 0.4441], ["Ga", 0.0, 0.8333, 0.4441], ["Ga", 1.0, 0.3333, 0.4441], ["N", 0.0, 0.5, 0.4301], ["N", 0.1667, 0.8333, 0.4301], ["N", 0.0, 0.0, 0.4301], ["N", 0.1667, 0.3333, 0.4301], ["N", 0.3333, 0.6667, 0.4301], ["N", 0.3333, 0.1667, 0.4301], ["N", 0.5, 0.5, 0.4301], ["N", 0.6667, 0.8333, 0.4301], ["N", 0.5, 0.0, 0.4301], ["N", 0.6667, 0.3333, 0.4301], ["N", 0.8333, 0.6667, 0.4301], ["N", 0.8333, 0.1667, 0.4301], ["Ga", 0.0, 0.5, 0.3872], ["Ga", 0.1667, 0.8333, 0.3872], ["Ga", 0.0, 0.0, 0.3872], ["Ga", 0.1667, 0.3333, 0.3872], ["Ga", 0.3333, 0.6667, 0.3872], ["Ga", 0.3333, 0.1667, 0.3872], ["Ga", 0.5, 0.5, 0.3872], ["Ga", 0.6667, 0.8333, 0.3872], ["Ga", 0.5, 0.0, 0.3872], ["Ga", 0.6667, 0.3333, 0.3872], ["Ga", 0.8333, 0.6667, 0.3872], ["Ga", 0.8333, 0.1667, 0.3872], ["N", 0.1667, 0.6667, 0.3732], ["N", 0.3333, 1.0, 0.3732], ["N", 0.1667, 0.1667, 0.3732], ["N", 0.3333, 0.5, 0.3732], ["N", 0.5, 0.8333, 0.3732], ["N", 0.5, 0.3333, 0.3732], ["N", 0.6667, 0.6667, 0.3732], ["N", 0.8333, 1.0, 0.3732], ["N", 0.6667, 0.1667, 0.3732], ["N", 0.8333, 0.5, 0.3732], ["N", 0.0, 0.8333, 0.3732], ["N", 1.0, 0.3333, 0.3732], ["H", 0.3333, 1.0, 0.3508], ["H", 0.1667, 0.1667, 0.3508], ["H", 0.3333, 0.5, 0.3508], ["H", 0.5, 0.8333, 0.3508], ["H", 0.6667, 0.6667, 0.3508], ["H", 0.6667, 0.1667, 0.3508], ["H", 0.8333, 0.5, 0.3508], ["H", 0.0, 0.8333, 0.3508], ["H", 1.0, 0.3333, 0.3508], ["Ga", 0.0058, 0.5057, 0.9991], ["Ga", 0.1696, 0.8346, 0.0082], ["Ga", 0.0, 0.0055, 0.9998], ["Ga", 0.162, 0.332, 0.996], ["Ga", 0.3384, 0.6642, 0.0013], ["Ga", 0.3316, 0.1724, 0.9962], ["Ga", 0.5045, 0.4996, 0.0009], ["Ga", 0.6699, 0.8339, 0.9999], ["Ga", 0.4992, 0.998, 0.0027], ["Ga", 0.6677, 0.3334, 0.0011], ["Ga", 0.835, 0.6656, 0.0019], ["Ga", 0.8333, 0.1692, 0.9991], ["N", 0.1731, 0.6694, 0.0155], ["N", 0.3337, 0.0051, 0.0138], ["N", 0.1646, 0.1693, 0.0134], ["N", 0.3329, 0.4942, 0.0138], ["N", 0.5028, 0.8322, 0.0143], ["N", 0.5, 0.3303, 0.0143], ["N", 0.6698, 0.6681, 0.0149], ["N", 0.8329, 0.0022, 0.0138], ["N", 0.6667, 0.166, 0.0146], ["N", 0.8373, 0.5007, 0.014], ["N", 0.0022, 0.8371, 0.0141], ["N", 0.9979, 0.3363, 0.0135], ["Ga", 0.1672, 0.6649, 0.0583], ["Ga", 0.3352, 0.0035, 0.0576], ["Ga", 0.1669, 0.1681, 0.056], ["Ga", 0.3324, 0.4975, 0.0565], ["Ga", 0.5007, 0.8326, 0.0572], ["Ga", 0.4995, 0.3325, 0.0567], ["Ga", 0.6663, 0.6666, 0.0573], ["Ga", 0.8332, 0.0007, 0.0567], ["Ga", 0.6681, 0.1674, 0.0572], ["Ga", 0.8342, 0.4995, 0.057], ["Ga", 0.9987, 0.8344, 0.0579], ["Ga", 0.0003, 0.3334, 0.0561], ["N", 0.0, 0.5, 0.0709], ["N", 0.1667, 0.8333, 0.0709], ["N", 0.0, 0.0, 0.0709], ["N", 0.1667, 0.3333, 0.0709], ["N", 0.3333, 0.6667, 0.0709], ["N", 0.3333, 0.1667, 0.0709], ["N", 0.5, 0.5, 0.0709], ["N", 0.6667, 0.8333, 0.0709], ["N", 0.5, 0.0, 0.0709], ["N", 0.6667, 0.3333, 0.0709], ["N", 0.8333, 0.6667, 0.0709], ["N", 0.8333, 0.1667, 0.0709], ["Ga", 0.0, 0.5, 0.1138], ["Ga", 0.1667, 0.8333, 0.1138], ["Ga", 0.0, 0.0, 0.1138], ["Ga", 0.1667, 0.3333, 0.1138], ["Ga", 0.3333, 0.6667, 0.1138], ["Ga", 0.3333, 0.1667, 0.1138], ["Ga", 0.5, 0.5, 0.1138], ["Ga", 0.6667, 0.8333, 0.1138], ["Ga", 0.5, 0.0, 0.1138], ["Ga", 0.6667, 0.3333, 0.1138], ["Ga", 0.8333, 0.6667, 0.1138], ["Ga", 0.8333, 0.1667, 0.1138], ["N", 0.1667, 0.6667, 0.1279], ["N", 0.3333, 1.0, 0.1279], ["N", 0.1667, 0.1667, 0.1279], ["N", 0.3333, 0.5, 0.1279], ["N", 0.5, 0.8333, 0.1279], ["N", 0.5, 0.3333, 0.1279], ["N", 0.6667, 0.6667, 0.1279], ["N", 0.8333, 1.0, 0.1279], ["N", 0.6667, 0.1667, 0.1279], ["N", 0.8333, 0.5, 0.1279], ["N", 0.0, 0.8333, 0.1279], ["N", 1.0, 0.3333, 0.1279], ["Ga", 0.1667, 0.6667, 0.1708], ["Ga", 0.3333, 1.0, 0.1708], ["Ga", 0.1667, 0.1667, 0.1708], ["Ga", 0.3333, 0.5, 0.1708], ["Ga", 0.5, 0.8333, 0.1708], ["Ga", 0.5, 0.3333, 0.1708], ["Ga", 0.6667, 0.6667, 0.1708], ["Ga", 0.8333, 1.0, 0.1708], ["Ga", 0.6667, 0.1667, 0.1708], ["Ga", 0.8333, 0.5, 0.1708], ["Ga", 0.0, 0.8333, 0.1708], ["Ga", 1.0, 0.3333, 0.1708], ["N", 0.0, 0.5, 0.1848], ["N", 0.1667, 0.8333, 0.1848], ["N", 0.0, 0.0, 0.1848], ["N", 0.1667, 0.3333, 0.1848], ["N", 0.3333, 0.6667, 0.1848], ["N", 0.3333, 0.1667, 0.1848], ["N", 0.5, 0.5, 0.1848], ["N", 0.6667, 0.8333, 0.1848], ["N", 0.5, 0.0, 0.1848], ["N", 0.6667, 0.3333, 0.1848], ["N", 0.8333, 0.6667, 0.1848], ["N", 0.8333, 0.1667, 0.1848], ["Ga", 0.0, 0.5, 0.2277], ["Ga", 0.1667, 0.8333, 0.2277], ["Ga", 0.0, 0.0, 0.2277], ["Ga", 0.1667, 0.3333, 0.2277], ["Ga", 0.3333, 0.6667, 0.2277], ["Ga", 0.3333, 0.1667, 0.2277], ["Ga", 0.5, 0.5, 0.2277], ["Ga", 0.6667, 0.8333, 0.2277], ["Ga", 0.5, 0.0, 0.2277], ["Ga", 0.6667, 0.3333, 0.2277], ["Ga", 0.8333, 0.6667, 0.2277], ["Ga", 0.8333, 0.1667, 0.2277], ["N", 0.1667, 0.6667, 0.2417], ["N", 0.3333, 1.0, 0.2417], ["N", 0.1667, 0.1667, 0.2417], ["N", 0.3333, 0.5, 0.2417], ["N", 0.5, 0.8333, 0.2417], ["N", 0.5, 0.3333, 0.2417], ["N", 0.6667, 0.6667, 0.2417], ["N", 0.8333, 1.0, 0.2417], ["N", 0.6667, 0.1667, 0.2417], ["N", 0.8333, 0.5, 0.2417], ["N", 0.0, 0.8333, 0.2417], ["N", 1.0, 0.3333, 0.2417], ["H", 0.3333, 1.0, 0.2641], ["H", 0.1667, 0.1667, 0.2641], ["H", 0.3333, 0.5, 0.2641], ["H", 0.5, 0.8333, 0.2641], ["H", 0.6667, 0.6667, 0.2641], ["H", 0.6667, 0.1667, 0.2641], ["H", 0.8333, 0.5, 0.2641], ["H", 0.0, 0.8333, 0.2641], ["H", 1.0, 0.3333, 0.2641], ["O", 0.581, 0.5051, 0.7616], ["O", 0.4527, 0.6566, 0.8759], ["Al", 0.3156, 0.695, 0.887], ["Sc", 0.9455, 0.4183, 0.8878], ["Sc", 0.1603, 0.1589, 0.6705], ["O", 0.1413, 0.8112, 0.6557], ["Al", 0.5403, 0.0515, 0.8362], ["O", 0.5534, 0.4132, 0.8481], ["N", 0.8841, 0.5633, 0.7575], ["O", 0.8199, 0.0107, 0.8094], ["O", 0.9079, 0.2244, 0.8954], ["N", 0.0398, 0.2011, 0.7054], ["Al", 0.2928, 0.224, 0.7749], ["Al", 0.1468, 0.6639, 0.6754], ["O", 0.4944, 0.0824, 0.7069], ["O", 0.5879, 0.9462, 0.8563], ["Sc", 0.0202, 0.1609, 0.7964], ["O", 0.5552, 0.1125, 0.9138], ["Sc", 0.6736, 0.1848, 0.6797], ["O", 0.8959, 0.1982, 0.7669], ["Al", 0.4147, 0.9466, 0.929], ["O", 0.3172, 0.7999, 0.6885], ["O", 0.9025, 0.9009, 0.7079], ["O", 0.9254, 0.3721, 0.7113], ["Sc", 0.5091, 0.6806, 0.9331], ["O", 0.537, 0.4986, 0.9611], ["Al", 0.0357, 0.3668, 0.6788], ["O", 0.6673, 0.8774, 0.6558], ["O", 0.0781, 0.7064, 0.8091], ["O", 0.6818, 0.8128, 0.9595], ["Sc", 0.334, 0.6789, 0.7234], ["O", 0.2019, 0.0607, 0.7041], ["Al", 0.136, 0.1652, 0.8654], ["Al", 0.6548, 0.1633, 0.9474], ["N", 0.3083, 0.1823, 0.956], ["O", 0.183, 0.353, 0.655], ["O", 0.6383, 0.9203, 0.7683], ["O", 0.1132, 0.0919, 0.7671], ["Al", 0.5185, 0.1939, 0.7364], ["O", 0.8799, 0.5254, 0.9136], ["O", 0.2359, 0.7379, 0.8592], ["Al", 0.9962, 0.5367, 0.7329], ["O", 0.4272, 0.5419, 0.7056], ["O", 0.4277, 0.9404, 0.8083], ["O", 0.9664, 0.8381, 0.9175], ["O", 0.5108, 0.0026, 0.6554], ["Al", 0.4177, 0.9938, 0.7735], ["Sc", 0.7808, 0.3785, 0.8323], ["O", 0.3907, 0.6733, 0.6512], ["N", 0.7876, 0.8724, 0.8617], ["O", 0.4309, 0.8099, 0.9143], ["O", 0.2677, 0.6106, 0.8083], ["O", 0.8554, 0.6756, 0.9614], ["O", 0.0303, 0.5046, 0.6544], ["O", 0.1986, 0.5326, 0.6913], ["O", 0.6631, 0.3326, 0.6564], ["O", 0.6211, 0.3538, 0.7196], ["Al", 0.5932, 0.7887, 0.8555], ["O", 0.2342, 0.8905, 0.9298], ["O", 0.0407, 0.6639, 0.7048], ["O", 0.9906, 0.468, 0.8443], ["O", 0.8029, 0.6454, 0.6549], ["Sc", 0.8173, 0.0904, 0.8543], ["O", 0.9237, 0.8166, 0.806], ["O", 0.54, 0.8291, 0.7083], ["O", 0.3018, 0.3124, 0.8634], ["Sc", 0.9782, 0.1789, 0.9324], ["Sc", 0.8384, 0.9979, 0.6843], ["Sc", 0.0411, 0.6902, 0.9295], ["Sc", 0.087, 0.8535, 0.8373], ["O", 0.391, 0.8526, 0.7514], ["O", 0.0977, 0.1238, 0.9027], ["Al", 0.4063, 0.3541, 0.9385], ["Sc", 0.4735, 0.7651, 0.7911], ["Sc", 0.6367, 0.4854, 0.6769], ["O", 0.4722, 0.4757, 0.6541], ["O", 0.3473, 0.6458, 0.9613], ["N", 0.5315, 0.3622, 0.9092], ["N", 0.1221, 0.3381, 0.956], ["O", 0.6814, 0.3254, 0.9604], ["O", 0.5985, 0.1169, 0.7594], ["O", 0.8047, 0.155, 0.9578], ["O", 0.317, 0.1351, 0.6532], ["O", 0.3712, 0.1162, 0.7611], ["O", 0.988, 0.0116, 0.6531], ["Al", 0.9158, 0.6567, 0.7917], ["O", 0.9569, 0.7388, 0.8656], ["Al", 0.733, 0.0894, 0.7864], ["Sc", 0.4661, 0.4704, 0.881], ["O", 0.0658, 0.5706, 0.961], ["Al", 0.5715, 0.2453, 0.8883], ["Al", 0.9095, 0.2189, 0.7285], ["O", 0.4709, 0.1437, 0.8565], ["Al", 0.7207, 0.5149, 0.7404], ["N", 0.7137, 0.1759, 0.82], ["Al", 0.79, 0.8426, 0.8199], ["Al", 0.8506, 0.782, 0.8857], ["Al", 0.1444, 0.6209, 0.8307], ["Al", 0.3841, 0.2353, 0.8416], ["O", 0.8597, 0.2065, 0.6587], ["O", 0.3707, 0.48, 0.9202], ["O", 0.7426, 0.3252, 0.874], ["O", 0.1958, 0.3376, 0.7876], ["Al", 0.8326, 0.8103, 0.9443], ["O", 0.5084, 0.0083, 0.9626], ["O", 0.4052, 0.2889, 0.8046], ["Sc", 0.3159, 0.9877, 0.6814], ["O", 0.7648, 0.5307, 0.811], ["Sc", 0.703, 0.4945, 0.9341], ["Sc", 0.9242, 0.7548, 0.6904], ["Sc", 0.575, 0.5064, 0.8087], ["Al", 0.2232, 0.5006, 0.7779], ["Al", 0.4384, 0.484, 0.7401], ["O", 0.7438, 0.0891, 0.7132], ["O", 0.0204, 0.1808, 0.842], ["Al", 0.4953, 0.8382, 0.6712], ["O", 0.3157, 0.3025, 0.7396], ["N", 0.5959, 0.7116, 0.8179], ["Al", 0.3417, 0.5129, 0.6714], ["O", 0.1985, 0.0674, 0.8441], ["O", 0.1439, 0.5441, 0.7499], ["O", 0.3952, 0.5953, 0.7611], ["O", 0.9727, 0.9904, 0.9586], ["O", 0.1606, 0.5706, 0.9081], ["Al", 0.139, 0.1405, 0.7292], ["Sc", 0.1536, 0.0265, 0.9318], ["Al", 0.1868, 0.517, 0.9442], ["O", 0.7059, 0.6865, 0.913], ["O", 0.7432, 0.6146, 0.7089], ["Al", 0.5831, 0.9633, 0.7342]]}, "structure_after_r2scan": {"lattice_angstrom": [[9.567, 5.524, 0.0], [-9.567, 5.524, 0.0], [0.0, 0.0, 45.629]], "sites_fractional": [["Ga", 0.0014, 0.5001, 0.6148], ["Ga", 0.1623, 0.8309, 0.6153], ["Ga", 0.9957, 0.9988, 0.6132], ["Ga", 0.168, 0.3363, 0.613], ["Ga", 0.339, 0.6685, 0.6121], ["Ga", 0.3359, 0.1646, 0.6139], ["Ga", 0.4972, 0.4986, 0.614], ["Ga", 0.6669, 0.8381, 0.6162], ["Ga", 0.5021, 0.0013, 0.6142], ["Ga", 0.668, 0.3346, 0.6155], ["Ga", 0.8303, 0.6655, 0.6157], ["Ga", 0.8374, 0.1711, 0.6173], ["N", 0.169, 0.6674, 0.6008], ["N", 0.3324, 0.996, 0.6007], ["N", 0.1677, 0.1675, 0.601], ["N", 0.3331, 0.4993, 0.5992], ["N", 0.5028, 0.8372, 0.5997], ["N", 0.5015, 0.3329, 0.6006], ["N", 0.6645, 0.669, 0.6016], ["N", 0.8318, 0.004, 0.6008], ["N", 0.67, 0.169, 0.6018], ["N", 0.8345, 0.5006, 0.6013], ["N", 0.9969, 0.8319, 0.6009], ["N", 0.0003, 0.3333, 0.6007], ["Ga", 0.1668, 0.6669, 0.5581], ["Ga", 0.3332, 0.9989, 0.5581], ["Ga", 0.1669, 0.1669, 0.558], ["Ga", 0.3335, 0.4998, 0.5571], ["Ga", 0.5012, 0.8345, 0.5576], ["Ga", 0.5006, 0.3333, 0.558], ["Ga", 0.6667, 0.6677, 0.5586], ["Ga", 0.8324, 0.0009, 0.5583], ["Ga", 0.6678, 0.1673, 0.5586], ["Ga", 0.8334, 0.5002, 0.5584], ["Ga", 0.9994, 0.8327, 0.5582], ["Ga", 0.9993, 0.3328, 0.5581], ["N", 0.0, 0.5, 0.544], ["N", 0.1667, 0.8333, 0.544], ["N", 0.0, 0.0, 0.544], ["N", 0.1667, 0.3333, 0.544], ["N", 0.3333, 0.6667, 0.544], ["N", 0.3333, 0.1667, 0.544], ["N", 0.5, 0.5, 0.544], ["N", 0.6667, 0.8333, 0.544], ["N", 0.5, 0.0, 0.544], ["N", 0.6667, 0.3333, 0.544], ["N", 0.8333, 0.6667, 0.544], ["N", 0.8333, 0.1667, 0.544], ["Ga", 0.0, 0.5, 0.5011], ["Ga", 0.1667, 0.8333, 0.5011], ["Ga", 0.0, 0.0, 0.5011], ["Ga", 0.1667, 0.3333, 0.5011], ["Ga", 0.3333, 0.6667, 0.5011], ["Ga", 0.3333, 0.1667, 0.5011], ["Ga", 0.5, 0.5, 0.5011], ["Ga", 0.6667, 0.8333, 0.5011], ["Ga", 0.5, 0.0, 0.5011], ["Ga", 0.6667, 0.3333, 0.5011], ["Ga", 0.8333, 0.6667, 0.5011], ["Ga", 0.8333, 0.1667, 0.5011], ["N", 0.1667, 0.6667, 0.487], ["N", 0.3333, 1.0, 0.487], ["N", 0.1667, 0.1667, 0.487], ["N", 0.3333, 0.5, 0.487], ["N", 0.5, 0.8333, 0.487], ["N", 0.5, 0.3333, 0.487], ["N", 0.6667, 0.6667, 0.487], ["N", 0.8333, 1.0, 0.487], ["N", 0.6667, 0.1667, 0.487], ["N", 0.8333, 0.5, 0.487], ["N", 0.0, 0.8333, 0.487], ["N", 1.0, 0.3333, 0.487], ["Ga", 0.1667, 0.6667, 0.4441], ["Ga", 0.3333, 1.0, 0.4441], ["Ga", 0.1667, 0.1667, 0.4441], ["Ga", 0.3333, 0.5, 0.4441], ["Ga", 0.5, 0.8333, 0.4441], ["Ga", 0.5, 0.3333, 0.4441], ["Ga", 0.6667, 0.6667, 0.4441], ["Ga", 0.8333, 1.0, 0.4441], ["Ga", 0.6667, 0.1667, 0.4441], ["Ga", 0.8333, 0.5, 0.4441], ["Ga", 0.0, 0.8333, 0.4441], ["Ga", 1.0, 0.3333, 0.4441], ["N", 0.0, 0.5, 0.4301], ["N", 0.1667, 0.8333, 0.4301], ["N", 0.0, 0.0, 0.4301], ["N", 0.1667, 0.3333, 0.4301], ["N", 0.3333, 0.6667, 0.4301], ["N", 0.3333, 0.1667, 0.4301], ["N", 0.5, 0.5, 0.4301], ["N", 0.6667, 0.8333, 0.4301], ["N", 0.5, 0.0, 0.4301], ["N", 0.6667, 0.3333, 0.4301], ["N", 0.8333, 0.6667, 0.4301], ["N", 0.8333, 0.1667, 0.4301], ["Ga", 0.0, 0.5, 0.3872], ["Ga", 0.1667, 0.8333, 0.3872], ["Ga", 0.0, 0.0, 0.3872], ["Ga", 0.1667, 0.3333, 0.3872], ["Ga", 0.3333, 0.6667, 0.3872], ["Ga", 0.3333, 0.1667, 0.3872], ["Ga", 0.5, 0.5, 0.3872], ["Ga", 0.6667, 0.8333, 0.3872], ["Ga", 0.5, 0.0, 0.3872], ["Ga", 0.6667, 0.3333, 0.3872], ["Ga", 0.8333, 0.6667, 0.3872], ["Ga", 0.8333, 0.1667, 0.3872], ["N", 0.1667, 0.6667, 0.3732], ["N", 0.3333, 1.0, 0.3732], ["N", 0.1667, 0.1667, 0.3732], ["N", 0.3333, 0.5, 0.3732], ["N", 0.5, 0.8333, 0.3732], ["N", 0.5, 0.3333, 0.3732], ["N", 0.6667, 0.6667, 0.3732], ["N", 0.8333, 1.0, 0.3732], ["N", 0.6667, 0.1667, 0.3732], ["N", 0.8333, 0.5, 0.3732], ["N", 0.0, 0.8333, 0.3732], ["N", 1.0, 0.3333, 0.3732], ["H", 0.3333, 1.0, 0.3508], ["H", 0.1667, 0.1667, 0.3508], ["H", 0.3333, 0.5, 0.3508], ["H", 0.5, 0.8333, 0.3508], ["H", 0.6667, 0.6667, 0.3508], ["H", 0.6667, 0.1667, 0.3508], ["H", 0.8333, 0.5, 0.3508], ["H", 0.0, 0.8333, 0.3508], ["H", 1.0, 0.3333, 0.3508], ["Ga", 0.0039, 0.5036, 0.9991], ["Ga", 0.1684, 0.8328, 0.0076], ["Ga", 0.9982, 0.0036, 0.9996], ["Ga", 0.1594, 0.3298, 0.9958], ["Ga", 0.3367, 0.6621, 0.001], ["Ga", 0.3295, 0.1711, 0.996], ["Ga", 0.5028, 0.4978, 0.0006], ["Ga", 0.6682, 0.8322, 0.9994], ["Ga", 0.4975, 0.9964, 0.0026], ["Ga", 0.6659, 0.3315, 0.0007], ["Ga", 0.8332, 0.6637, 0.0015], ["Ga", 0.8312, 0.1672, 0.9989], ["N", 0.1719, 0.6677, 0.0155], ["N", 0.3324, 0.0037, 0.0138], ["N", 0.1625, 0.1673, 0.0134], ["N", 0.3317, 0.4926, 0.0137], ["N", 0.5016, 0.8306, 0.0141], ["N", 0.4991, 0.3293, 0.0141], ["N", 0.6684, 0.6668, 0.0147], ["N", 0.8312, 0.0006, 0.0137], ["N", 0.6652, 0.1646, 0.0146], ["N", 0.8354, 0.499, 0.0139], ["N", 0.0007, 0.8353, 0.014], ["N", 0.9956, 0.3342, 0.0135], ["Ga", 0.1673, 0.6649, 0.0581], ["Ga", 0.3349, 0.0034, 0.0573], ["Ga", 0.1666, 0.168, 0.0558], ["Ga", 0.3323, 0.4972, 0.0563], ["Ga", 0.5006, 0.8324, 0.0569], ["Ga", 0.4994, 0.3325, 0.0565], ["Ga", 0.6661, 0.6665, 0.057], ["Ga", 0.8329, 0.0006, 0.0564], ["Ga", 0.668, 0.1674, 0.057], ["Ga", 0.8338, 0.4993, 0.0568], ["Ga", 0.9986, 0.8343, 0.0576], ["Ga", 0.9999, 0.3331, 0.056], ["N", 0.0, 0.5, 0.0709], ["N", 0.1667, 0.8333, 0.0709], ["N", 0.0, 0.0, 0.0709], ["N", 0.1667, 0.3333, 0.0709], ["N", 0.3333, 0.6667, 0.0709], ["N", 0.3333, 0.1667, 0.0709], ["N", 0.5, 0.5, 0.0709], ["N", 0.6667, 0.8333, 0.0709], ["N", 0.5, 0.0, 0.0709], ["N", 0.6667, 0.3333, 0.0709], ["N", 0.8333, 0.6667, 0.0709], ["N", 0.8333, 0.1667, 0.0709], ["Ga", 0.0, 0.5, 0.1138], ["Ga", 0.1667, 0.8333, 0.1138], ["Ga", 0.0, 0.0, 0.1138], ["Ga", 0.1667, 0.3333, 0.1138], ["Ga", 0.3333, 0.6667, 0.1138], ["Ga", 0.3333, 0.1667, 0.1138], ["Ga", 0.5, 0.5, 0.1138], ["Ga", 0.6667, 0.8333, 0.1138], ["Ga", 0.5, 0.0, 0.1138], ["Ga", 0.6667, 0.3333, 0.1138], ["Ga", 0.8333, 0.6667, 0.1138], ["Ga", 0.8333, 0.1667, 0.1138], ["N", 0.1667, 0.6667, 0.1279], ["N", 0.3333, 1.0, 0.1279], ["N", 0.1667, 0.1667, 0.1279], ["N", 0.3333, 0.5, 0.1279], ["N", 0.5, 0.8333, 0.1279], ["N", 0.5, 0.3333, 0.1279], ["N", 0.6667, 0.6667, 0.1279], ["N", 0.8333, 1.0, 0.1279], ["N", 0.6667, 0.1667, 0.1279], ["N", 0.8333, 0.5, 0.1279], ["N", 0.0, 0.8333, 0.1279], ["N", 1.0, 0.3333, 0.1279], ["Ga", 0.1667, 0.6667, 0.1708], ["Ga", 0.3333, 1.0, 0.1708], ["Ga", 0.1667, 0.1667, 0.1708], ["Ga", 0.3333, 0.5, 0.1708], ["Ga", 0.5, 0.8333, 0.1708], ["Ga", 0.5, 0.3333, 0.1708], ["Ga", 0.6667, 0.6667, 0.1708], ["Ga", 0.8333, 1.0, 0.1708], ["Ga", 0.6667, 0.1667, 0.1708], ["Ga", 0.8333, 0.5, 0.1708], ["Ga", 0.0, 0.8333, 0.1708], ["Ga", 1.0, 0.3333, 0.1708], ["N", 0.0, 0.5, 0.1848], ["N", 0.1667, 0.8333, 0.1848], ["N", 0.0, 0.0, 0.1848], ["N", 0.1667, 0.3333, 0.1848], ["N", 0.3333, 0.6667, 0.1848], ["N", 0.3333, 0.1667, 0.1848], ["N", 0.5, 0.5, 0.1848], ["N", 0.6667, 0.8333, 0.1848], ["N", 0.5, 0.0, 0.1848], ["N", 0.6667, 0.3333, 0.1848], ["N", 0.8333, 0.6667, 0.1848], ["N", 0.8333, 0.1667, 0.1848], ["Ga", 0.0, 0.5, 0.2277], ["Ga", 0.1667, 0.8333, 0.2277], ["Ga", 0.0, 0.0, 0.2277], ["Ga", 0.1667, 0.3333, 0.2277], ["Ga", 0.3333, 0.6667, 0.2277], ["Ga", 0.3333, 0.1667, 0.2277], ["Ga", 0.5, 0.5, 0.2277], ["Ga", 0.6667, 0.8333, 0.2277], ["Ga", 0.5, 0.0, 0.2277], ["Ga", 0.6667, 0.3333, 0.2277], ["Ga", 0.8333, 0.6667, 0.2277], ["Ga", 0.8333, 0.1667, 0.2277], ["N", 0.1667, 0.6667, 0.2417], ["N", 0.3333, 1.0, 0.2417], ["N", 0.1667, 0.1667, 0.2417], ["N", 0.3333, 0.5, 0.2417], ["N", 0.5, 0.8333, 0.2417], ["N", 0.5, 0.3333, 0.2417], ["N", 0.6667, 0.6667, 0.2417], ["N", 0.8333, 1.0, 0.2417], ["N", 0.6667, 0.1667, 0.2417], ["N", 0.8333, 0.5, 0.2417], ["N", 0.0, 0.8333, 0.2417], ["N", 1.0, 0.3333, 0.2417], ["H", 0.3333, 1.0, 0.2641], ["H", 0.1667, 0.1667, 0.2641], ["H", 0.3333, 0.5, 0.2641], ["H", 0.5, 0.8333, 0.2641], ["H", 0.6667, 0.6667, 0.2641], ["H", 0.6667, 0.1667, 0.2641], ["H", 0.8333, 0.5, 0.2641], ["H", 0.0, 0.8333, 0.2641], ["H", 1.0, 0.3333, 0.2641], ["O", 0.5735, 0.4953, 0.7613], ["O", 0.4474, 0.6527, 0.8765], ["Al", 0.3088, 0.6898, 0.887], ["Sc", 0.9404, 0.4153, 0.8873], ["Sc", 0.1583, 0.1563, 0.671], ["O", 0.1403, 0.8075, 0.6555], ["Al", 0.5322, 0.0448, 0.8362], ["O", 0.5472, 0.4068, 0.8479], ["N", 0.8788, 0.5579, 0.7574], ["O", 0.8137, 0.0053, 0.8096], ["O", 0.9034, 0.2216, 0.8957], ["N", 0.035, 0.197, 0.7054], ["Al", 0.2867, 0.2166, 0.7746], ["Al", 0.144, 0.6599, 0.6756], ["O", 0.4893, 0.078, 0.7066], ["O", 0.5798, 0.9407, 0.8566], ["Sc", 0.0142, 0.1531, 0.7965], ["O", 0.5497, 0.1073, 0.9137], ["Sc", 0.6704, 0.1837, 0.6805], ["O", 0.8904, 0.1917, 0.7669], ["Al", 0.4086, 0.9426, 0.9292], ["O", 0.3145, 0.7961, 0.6887], ["O", 0.897, 0.8976, 0.7082], ["O", 0.9209, 0.3673, 0.7113], ["Sc", 0.5037, 0.6753, 0.9324], ["O", 0.5333, 0.4949, 0.9608], ["Al", 0.0321, 0.3625, 0.6791], ["O", 0.6644, 0.8748, 0.6557], ["O", 0.0717, 0.7012, 0.8088], ["O", 0.678, 0.8081, 0.9591], ["Sc", 0.3298, 0.6729, 0.7237], ["O", 0.1936, 0.0515, 0.704], ["Al", 0.1292, 0.1612, 0.8649], ["Al", 0.6509, 0.1591, 0.947], ["N", 0.3033, 0.1799, 0.9561], ["O", 0.1803, 0.35, 0.655], ["O", 0.6333, 0.913, 0.7688], ["O", 0.107, 0.0837, 0.767], ["Al", 0.5144, 0.1874, 0.7366], ["O", 0.8755, 0.5234, 0.9134], ["O", 0.2293, 0.731, 0.8592], ["Al", 0.9916, 0.5317, 0.7332], ["O", 0.4221, 0.535, 0.7058], ["O", 0.42, 0.9332, 0.8084], ["O", 0.9617, 0.8347, 0.917], ["O", 0.5089, 0.9997, 0.6555], ["Al", 0.4112, 0.9861, 0.7734], ["Sc", 0.7718, 0.3723, 0.8324], ["O", 0.3878, 0.6704, 0.6514], ["N", 0.7814, 0.8698, 0.8619], ["O", 0.4224, 0.8047, 0.9145], ["O", 0.2599, 0.6032, 0.8083], ["O", 0.8538, 0.6729, 0.9612], ["O", 0.0281, 0.5014, 0.6544], ["O", 0.1952, 0.5284, 0.6913], ["O", 0.6588, 0.3291, 0.6564], ["O", 0.6191, 0.3463, 0.7195], ["Al", 0.587, 0.7849, 0.8559], ["O", 0.2279, 0.8862, 0.9313], ["O", 0.0385, 0.6594, 0.705], ["O", 0.983, 0.4626, 0.8439], ["O", 0.8018, 0.6433, 0.6553], ["Sc", 0.8097, 0.0859, 0.8543], ["O", 0.9157, 0.8107, 0.8057], ["O", 0.5367, 0.8237, 0.7084], ["O", 0.2953, 0.3074, 0.8631], ["Sc", 0.9737, 0.1749, 0.9321], ["Sc", 0.8349, 0.9949, 0.6844], ["Sc", 0.0336, 0.687, 0.93], ["Sc", 0.0797, 0.8496, 0.8362], ["O", 0.3868, 0.846, 0.7513], ["O", 0.0922, 0.1193, 0.9023], ["Al", 0.4016, 0.3505, 0.9382], ["Sc", 0.4673, 0.7582, 0.7916], ["Sc", 0.634, 0.4832, 0.677], ["O", 0.4695, 0.4733, 0.654], ["O", 0.3429, 0.6405, 0.9612], ["N", 0.5248, 0.3562, 0.909], ["N", 0.1165, 0.3346, 0.9561], ["O", 0.6785, 0.3217, 0.9601], ["O", 0.5923, 0.108, 0.7593], ["O", 0.7994, 0.1489, 0.9579], ["O", 0.3142, 0.1323, 0.6534], ["O", 0.3664, 0.1097, 0.761], ["O", 0.9861, 0.0112, 0.6532], ["Al", 0.909, 0.6512, 0.7915], ["O", 0.9503, 0.7356, 0.8648], ["Al", 0.7273, 0.0834, 0.7865], ["Sc", 0.4609, 0.4659, 0.8803], ["O", 0.062, 0.5688, 0.9612], ["Al", 0.5651, 0.239, 0.888], ["Al", 0.9047, 0.2146, 0.7287], ["O", 0.4627, 0.1376, 0.8565], ["Al", 0.7148, 0.5068, 0.7405], ["N", 0.7056, 0.1689, 0.8201], ["Al", 0.7833, 0.8373, 0.8201], ["Al", 0.8454, 0.7783, 0.8853], ["Al", 0.1372, 0.6156, 0.8305], ["Al", 0.377, 0.2301, 0.8412], ["O", 0.856, 0.2035, 0.6587], ["O", 0.3668, 0.4758, 0.9199], ["O", 0.7366, 0.3195, 0.8743], ["O", 0.189, 0.33, 0.7872], ["Al", 0.8284, 0.8058, 0.9439], ["O", 0.5047, 0.0052, 0.9625], ["O", 0.3985, 0.2835, 0.8043], ["Sc", 0.3113, 0.9827, 0.6815], ["O", 0.7583, 0.5245, 0.8107], ["Sc", 0.698, 0.4902, 0.9336], ["Sc", 0.9203, 0.75, 0.6918], ["Sc", 0.5692, 0.5007, 0.8085], ["Al", 0.217, 0.4936, 0.778], ["Al", 0.431, 0.4756, 0.7402], ["O", 0.7393, 0.0841, 0.7133], ["O", 0.013, 0.1773, 0.842], ["Al", 0.4926, 0.8351, 0.6715], ["O", 0.3077, 0.2942, 0.7392], ["N", 0.5892, 0.7056, 0.8185], ["Al", 0.3387, 0.5097, 0.6715], ["O", 0.1902, 0.0639, 0.843], ["O", 0.1395, 0.5384, 0.7498], ["O", 0.3895, 0.5878, 0.7614], ["O", 0.9691, 0.986, 0.9586], ["O", 0.1548, 0.5648, 0.908], ["Al", 0.1303, 0.131, 0.7292], ["Sc", 0.1494, 0.0243, 0.9315], ["Al", 0.181, 0.5135, 0.9441], ["O", 0.702, 0.6815, 0.9129], ["O", 0.7384, 0.6087, 0.7094], ["Al", 0.5798, 0.9558, 0.7348]]}, "definitions": "The barrier for holes is the channel's valence edge less the insulator's, and that for electrons is the insulator's conduction edge less the channel's. By our own rule, the glass's valence edge passes over one filled level for every 20 anions, which in oxides usually puts it 0.2 to 0.7 eV under the highest, and with nitrogen can put it further. Its conduction edge passes over up to as many empty levels that are spread over fewer than ten atoms.", "run_times": ["r²SCAN and HSE06 on the channel's crystal (4 atoms): 11 s on 16 vCPUs (Intel Xeon).", "melt, quench and vibrations of the glass with PET-MAD, 6 runs (119 atoms): 2,508 to 2,598 s each on 4 vCPUs (AMD EPYC).", "r²SCAN relaxation of the glass in the DFT code, 6 runs (119 atoms): 114 to 399 s each on 16 vCPUs (AMD EPYC).", "levels of the glass in the DFT code, once with HSE06 and twice with dielectric-dependent PBE0, 6 runs (119 atoms): 229 to 362 s each on 16 vCPUs (AMD EPYC).", "melt and quench of the insulator on the channel with PET-MAD, 10 runs (298 atoms): 1,165 to 2,798 s each on 16 vCPUs (AMD EPYC).", "r²SCAN relaxation of the stack in the DFT code, 10 runs (388 atoms): 379 to 977 s each on 16 vCPUs (AMD EPYC, Intel Xeon)."]}